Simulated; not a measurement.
{"formula": "Ca4HfTa3N8", "space_group": "R-3m", "property": "plasma frequency and Fermi velocity", "method": {"name": "r²SCAN", "program": "The DFT code and BoltzTraP2 26.3.1", "known_error": "In our tests on 28 metals, its plasma frequencies missed the measured ones by 13% in the median and were mostly too high, most of all in the magnets Fe and FeSn, at 1.7 and 2.6 times the measured."}, "notes": ["BoltzTraP2 interpolated the bands from 146 irreducible k-points. The sums over the Fermi surface are at 300 K, without spin–orbit coupling. The plasma frequency is Drude's, unscreened. All electrons are taken to have one mean free path λ, which isn't calculated. Correlations that make electrons heavier are left out."], "structure": {"cell": {"a": 6.381, "c": 16.646}, "sites": [["Ca", "3a", 0, 0, 0], ["Ca", "9e", 0.5, 0, 0], ["Hf", "3b", 0, 0, 0.5], ["Ta", "9d", 0.5, 0, 0.5], ["N", "6c", 0, 0, 0.2375], ["N", "18h", 0.1635, 0.8365, 0.0961]], "relaxed_in": "r²SCAN", "starting_structure": "a calculated one from the Alexandria database"}, "values": {"plasma_frequency_eV": 4.63, "rms_fermi_velocity_1e5_m_per_s": 6.21, "resistivity_times_mean_free_path_1e-16_ohm_m2": 15.0, "lowest_plasma_frequency_eV": 3.64, "highest_plasma_frequency_eV": 5.05, "resistivity_times_mean_free_path_along_best_axis_1e-16_ohm_m2": 12.8, "resistivity_times_mean_free_path_along_worst_axis_1e-16_ohm_m2": 22.9}, "ground_state": {"method": "r²SCAN", "program": "dft", "energy_above_hull_meV_per_atom": 10, "magnetic_order": "none"}, "notes_on_the_results": {"notes": ["The plasma frequency is 5.05 eV in the ab plane and 3.64 along c, with a root mean square of 4.63. On their own k-mesh, these sums have 0.26 states per eV and atom at the Fermi level.", "The resistivity times λ is 12.8 × 10⁻¹⁶ Ω m² in the ab plane and 22.9 along c, with a harmonic mean of 15.0."]}, "run_times": {"this_property": ["r²SCAN single point with band energies, 3 runs (16 atoms, 6×6×6 k-mesh): from 8 s (bands at 49 k-points) to 23 s (bands at 320 k-points) on 16 vCPUs (AMD EPYC), summing to 47 s.", "BoltzTraP2, band interpolation and Boltzmann transport, 2 runs (16 atoms, 4 bands): 4 s (146 irreducible k-points) and 5 s (49 irreducible k-points) on 4 vCPUs (AMD EPYC).", "Together these used 13 vCPU-minutes."]}}